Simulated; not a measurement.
{"formula": "Bi2ScRhO6", "space_group": "P2_1/c", "property": "spin–orbit splittings at the band edges", "method": {"name": "r²SCAN with spin–orbit coupling", "program": "dft", "known_error": "In our tests on 11 semiconductors with no atom heavier than tellurium, r²SCAN's split-off energies were typically 5% under the measured ones (in Carrier and Wei, arXiv:cond-mat/0403409), while its gaps are usually too narrow, and its spin splittings have had only one test against measurement (Sakano et al., arXiv:1205.3005)."}, "notes": ["The bands, and so the gap, were made self-consistent with spin–orbit coupling, with no atom moved.", "The crystal has an inversion, which with time reversal keeps every level twofold, so no band's spins are split.", "Coordinates of k are in the reciprocal axes of the conventional cell.", "The remaining notes are on the crystal's structure and ground state.", "In our tests on compounds of Rh, Ir, Pd, Pt or Au with oxygen or a halogen, the gap in r²SCAN was typically 30 to 50% narrower than HSE06's, which may itself be too wide.", "With spin–orbit coupling a gap in r²SCAN is usually too narrow, so it needn't be nearer the real one than the gap without."], "values": {"r²SCAN_gap_without_the_coupling_eV": 1.71, "r²SCAN_gap_with_the_coupling_eV": 1.48, "valence_top_at": "zone-boundary point k = (0.5, 0, 0)", "conduction_bottom_at": "Γ", "valence_spin_splitting_meV": 0, "valence_spin_splitting_coefficient_α_eV_Å": 0, "conduction_spin_splitting_meV": 0, "conduction_spin_splitting_coefficient_α_eV_Å": 0}, "structure": {"cell": {"a": 5.473, "b": 5.806, "c": 9.546, "beta": 124.01}, "sites": [["Bi", "4e", 0.2578, 0.0514, 0.7464], ["Sc", "2a", 0, 0, 0], ["Rh", "2d", 0.5, 0, 0.5], ["O", "4e", 0.1436, 0.0325, 0.2549], ["O", "4e", 0.2288, 0.6881, 0.0447], ["O", "4e", 0.3661, 0.1963, 0.0508]], "relaxed_in": "r²SCAN", "starting_structure": "a calculated one from the Alexandria database"}, "ground_state": {"method": "r²SCAN", "program": "dft", "energy_above_hull_meV_per_atom": 35, "magnetic_order": "none"}, "notes_on_the_results": {"notes": ["Without the coupling, neither edge is a threefold level that lies clear of the other bands, so no split-off energy is given."]}, "run_times": {"this_property": ["r²SCAN+SOC single point with band energies (20 atoms, 36 k-points, with a search for the band edges over many further k-points): 16 s on 16 vCPUs (AMD EPYC)."]}}